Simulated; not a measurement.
{"property": "core-level binding energies and their shifts (XPS)", "surface": "bare monoclinic ZrO₂(-111)", "species": "pyridine (pyridine), adsorbed whole. Its N is bonded to 1 Zr of the surface.", "structure_from": "r²SCAN+rVV10 in our DFT code relaxed it, after a search with a learned potential. It's the lowest structure found in which the adsorbate stays whole, and its reactions, which may lead lower, weren't searched for. In that functional it lies at -1.41 eV from the clean slab and the free adsorbate.", "series": ["Core levels after adsorption of aromatic rings on bare monoclinic ZrO₂(-111), changing the ring", "Core levels after adsorption of pyridine on bare oxides, changing the oxide", "Core levels after adsorption of pyridine on monoclinic ZrO₂(-111), changing how the surface is ended"], "slab": "The slab was cut from the bulk crystal, with 3 trilayers, of which the lowest is held. Its back is bare and relaxed. Here its cell has 72 O, 36 Zr, 5 C, N and 5 H in all, on 1.33 nm², which makes 0.75 of the added species per nm².", "definition": "A binding energy is the energy that takes one electron out of that atom's core shell, with the other electrons relaxed and the nuclei held, as in the main line of an X-ray photoelectron spectrum (XPS). It counts from the clean face's vacuum level, with the substrate's own lines held where they are on the clean face, as spectra are aligned in practice. A measured spectrum counts from the sample's Fermi level, and so lies several eV lower, so it's the distances between the lines here, the substrate's included, that compare with one. A shift is this line less the other, so that a positive one is a higher binding energy. Its initial-state part is the change in the depth of the shell's Kohn–Sham level without a hole, and its final-state part is the rest, which is negative where the hole is better screened. Satellites, multiplets and vibrations are left out.", "method": "Plane-wave PAW DFT in VASP 6.6.1, in r²SCAN, HSE06 and PBEsol, all on that one structure, with a cutoff of 450 eV, real-space projectors, Gaussian smearing of 0.05 eV, the Γ point, and the Coulomb kernel cut off across the vacuum. The PAW files are O, Zr_sv, C, N_GW and H. Each energy is the difference of two self-consistent total energies, with and without the hole (ΔSCF). The hole is spherical and has no spin, and the rest of the core is frozen. The runs have no spin. The electron leaves the slab. Our own classical correction turns the thin slab, with a hole in every cell, into a thick solid with one hole. It treats the hole as a charge in a layered dielectric (after Komsa and Pasquarello, Phys. Rev. Lett. 110, 095505, 2013), whose permittivity is the slab's own answer to a field in r²SCAN. With a hole the bands' fillings are held, with few or no empty bands, so VASP's warnings of too few bands and of their order are expected. The energy is minimised until a step gains under 3 meV, or for at most 16 steps (twice, if those still gain over 30), in PBEsol from the ground state's orbitals, and then in each other functional from the last one's. That aims at the state which grows out of the ground state, though where the hole pulls an empty level down, electrons can drift into it. Charges are Bader's, from critic2, and count the hole's own. They're only a rough guide to a shift, since a hole makes its atom's basin swell, and the border between two atoms of one element moves easily. So a species' gain of Bader electrons overstates what the hole draws from the slab, most of all where its atom is bonded to the surface. A bond here is a distance within about 0.4 Å of the sum of two covalent radii.", "scale": "The calculation gives only differences, so each functional is made to match one measured line of each element, which no shift depends on: N 1s at 405.52 eV in NH3 gas (as given by Jana and Herbert, 2023); C 1s at 290.84 eV in CH4 gas (as given by Wang and Chong, 2025); Zr 3d5/2 at 178.8 eV from the Fermi level in zirconium (as given by the X-Ray Data Booklet), with HSE06 made to match r²SCAN on ZrCl4 gas instead; O 1s at 539.9 eV in H2O gas (as given by Ozaki et al., 2016). ", "known_errors": "Our lab check was on OH, water and small molecules on oxides, half of them on TiO₂. r²SCAN missed 14 measured shifts between two lines of one element in one sample by 0.30 eV on average, or 11% of their mean size (HSE06 by 0.31 eV and PBEsol by 0.29 eV), and by 1.1 at most, and had the right sign in 14 of the 14 of 0.2 eV or more. It missed 4 distances between lines of unlike elements by 0.34 eV on average, or 0.16% (HSE06 by 0.26 eV and PBEsol by 0.53 eV), and by 0.5 at most. That met our own marks. It had no case like this one, with such a species on this sort of substrate, so these values' errors may be larger. A transition metal's own line in a compound is less sure: r²SCAN missed 6 measured shifts of Ti, Cr, Fe and Co between gases by 0.45 eV on average, or 18% (HSE06 by 0.30 eV). The scale of Zr is set in a metallic crystal, and carries over to other materials less well. On such scales r²SCAN's binding energies of gases were off from measurements by -0.1 to +0.1 eV for Sn, -1.2 to -0.3 eV for Ti, -1.1 to -0.3 eV for Cr, +0.3 to +0.4 eV for Fe and +0.2 to +0.9 eV for Co (at most 0.3%), and no other element was tested. A distance between such a line and another element's has that error too, and shifts between like compounds should be surer. On the molecules by which we chose the PAW files, r²SCAN's shifts differed on average from those of all-electron PySCF, whose whole core relaxes, by 0.04 eV for N (1%; 8 molecules; 0.02 eV in the final-state part alone), 0.05 eV for C (1%; 10 molecules; 0.03 eV in the final-state part alone), 0.05 eV for Zr (2%; 4 molecules; 0.05 eV in the final-state part alone) and 0.03 eV for O (2%; 8 molecules; 0.05 eV in the final-state part alone). In tests on a few insulators and semiconductors, a line moved by 0.03 eV on average and 0.16 at most with the holes twice as far apart, at the same coverage (21 holes, in PBEsol); by 0.03 eV on average and 0.10 at most with a thicker slab (9 holes, in PBEsol); by 0.01 eV on average and 0.08 at most with a finer k-mesh (15 holes, in PBEsol); by 0.03 eV on average and 0.13 at most with a cutoff of 600 eV and exact projectors (9 holes, in r²SCAN). Between our thin slabs of one compound, the distance of the substrate's own lines from each other varies by up to about 0.4 eV (0.7 in SrTiO₃). No shift of a surface species from a free molecule was checked against measurements, and such a one also has the error of the face's vacuum level. The lines are for this coverage, and include the field of the species in the other cells. In three PBEsol tests outside metals, a quarter of the coverage moved a line by 0.14 to 0.37 eV, or 14 to 27% of the species' change to the vacuum level. A line also depends on its structure: bonds 0.02 Å shorter moved one molecule's Hf 4f by 0.22 eV.", "substrate": {"about": "Its own lines are of a hole on one atom near the clean slab's middle, which is only 4 Å under its outermost atoms, moved by their initial-state shifts to the mean of that element's atoms there.", "binding_energy_eV": {"Zr 3d5/2": {"r²SCAN": 186.73, "HSE06": 186.76, "PBEsol": 186.43}, "O 1s": {"r²SCAN": 535.15, "HSE06": 535.18, "PBEsol": 535.34}}, "standard_deviation_of_those_atoms'_levels_in_r²SCAN_eV": {"Zr": 0.09, "O": 0.29}, "electronic_permittivity_in_the_slab's_middle_in_r²SCAN": 4.9, "change_of_the_vacuum_level_from_the_clean_face's_in_r²SCAN_eV": -1.04}, "lines": [{"line": "N 1s", "atom": "N1", "which_is": "N in pyridine, bonded to 2 C, and to Zr of the surface", "atoms_like_it_with_itself": 1, "bond_lengths_ang": {"C": [1.34, 1.34], "surface Zr": [2.41]}, "height_over_the_clean_face's_outermost_heavy_atom_ang": 1.1, "binding_energy_eV": {"r²SCAN": 405.14, "HSE06": 405.24, "PBEsol": 405.2}, "shifts": [{"from": "free pyridine's N bonded to 2 C", "eV": {"r²SCAN": 0.56, "HSE06": 0.63, "PBEsol": 0.52}, "initial-state_part_in_r²SCAN_eV": 2.03, "final-state_part_in_r²SCAN_eV": -1.47}], "in_r²SCAN": {"bader_charge_without_and_with_the_hole_e": [-1.37, -1.22], "species'_gain_of_bader_electrons_with_the_hole": 0.17, "correction_for_the_hole's_images_already_included_eV": 2.69}}, {"line": "C 1s", "atom": "C2", "which_is": "C in pyridine, bonded to H, N and C", "atoms_like_it_with_itself": 2, "bond_lengths_ang": {"H": [1.09], "N": [1.34], "C": [1.39]}, "height_over_the_clean_face's_outermost_heavy_atom_ang": 1.7, "binding_energy_eV": {"r²SCAN": 291.33, "HSE06": 291.45, "PBEsol": 291.3}, "shifts": [{"from": "free pyridine's C bonded to H, N and C", "eV": {"r²SCAN": -0.01, "HSE06": 0.05, "PBEsol": -0.09}, "initial-state_part_in_r²SCAN_eV": 1.31, "final-state_part_in_r²SCAN_eV": -1.32}], "in_r²SCAN": {"bader_charge_without_and_with_the_hole_e": [0.44, -0.71], "species'_gain_of_bader_electrons_with_the_hole": 0.17, "range_of_the_like_atoms'_initial-state_shifts_from_this_one_eV": [0.0, 0.08], "correction_for_the_hole's_images_already_included_eV": 2.72}}, {"line": "C 1s", "atom": "C3", "which_is": "C in pyridine, bonded to H and 2 C", "atoms_like_it_with_itself": 3, "bond_lengths_ang": {"H": [1.08], "C": [1.38, 1.39]}, "height_over_the_clean_face's_outermost_heavy_atom_ang": 3.1, "binding_energy_eV": {"r²SCAN": 290.82, "HSE06": 290.89, "PBEsol": 290.85}, "shifts": [{"from": "free pyridine's C bonded to H and 2 C (the one at 290.70 eV in r²SCAN, 1.39 and 1.39 Å from its heavy neighbours)", "eV": {"r²SCAN": 0.11, "HSE06": 0.15, "PBEsol": 0.04}, "initial-state_part_in_r²SCAN_eV": 1.23, "final-state_part_in_r²SCAN_eV": -1.12}], "in_r²SCAN": {"bader_charge_without_and_with_the_hole_e": [0.14, -1.24], "species'_gain_of_bader_electrons_with_the_hole": 0.14, "range_of_the_like_atoms'_initial-state_shifts_from_this_one_eV": [-0.01, 0.31], "correction_for_the_hole's_images_already_included_eV": 2.81}}, {"line": "Zr 3d5/2", "atom": "Zr4", "which_is": "surface Zr bonded to 6 O, and to N of the species", "atoms_like_it_with_itself": 1, "bond_lengths_ang": {"O": [2.08, 2.11, 2.14, 2.16, 2.17, 2.23], "species N": [2.41]}, "height_over_the_clean_face's_outermost_heavy_atom_ang": -1.3, "binding_energy_eV": {"r²SCAN": 186.72, "HSE06": 186.76, "PBEsol": 186.4}, "shifts": [{"from": "the substrate's own line", "eV": {"r²SCAN": -0.01, "HSE06": 0.0, "PBEsol": -0.03}, "initial-state_part_in_r²SCAN_eV": -0.05, "final-state_part_in_r²SCAN_eV": 0.04}], "in_r²SCAN": {"bader_charge_without_and_with_the_hole_e": [2.64, 2.68], "correction_for_the_hole's_images_already_included_eV": 2.25}}], "agreement_of_the_functionals": {"shifts_whose_sign_they_agree_on": 1, "shifts_whose_sign_they_disagree_on": 0, "other_shifts_within_0.1_eV_of_zero_in_one_or_more": 3, "their_mean_span": "0.10 eV, or 57% of the shifts' mean size"}, "clean_face's_top_atoms'_binding_energies_in_r²SCAN_eV": ["Zr bonded to 6 O, 1.4 Å deep: 186.75", "Zr bonded to 7 O, 1.4 Å deep: 186.50"], "structure": {"about": "In Å, with z along the outward normal. The atoms with lines are numbered, and the rest of the species and the slab's nearest atoms follow.", "cell_ang": [[11.97, 0.0, 0.0], [-4.981, 11.115, 0.0], [0.0, 0.0, 24.0]], "atoms": ["N1 0.00 0.00 0.00", "C2 -0.32 1.12 0.67", "C3 -0.09 -1.23 2.05", "Zr4 0.26 -0.22 -2.39", "C -0.40 -0.07 2.75", "C 0.12 -1.15 0.68", "C -0.52 1.12 2.05", "H -0.56 -0.10 3.82", "H 0.00 -2.19 2.54", "H 0.34 -2.04 0.10", "H -0.44 2.03 0.10", "H -0.77 2.05 2.54", "O -1.73 -0.78 -2.16", "O 1.46 1.33 -3.18", "O 0.67 -2.23 -2.98", "O 2.23 -0.68 -1.65", "O -0.93 1.59 -2.27", "O -0.14 -0.31 -4.58", "O -0.78 4.04 -1.06", "O -1.43 -3.30 -1.06", "O 1.53 -4.24 -1.49", "Zr 0.33 3.24 -2.52", "O 2.19 3.16 -1.51", "Zr 1.00 -2.15 -5.09", "Zr 2.74 -2.70 -2.23", "Zr -0.35 -4.16 -2.49", "Zr -2.94 0.99 -2.26", "Zr 1.17 1.29 -5.34", "Zr 3.37 1.25 -1.97", "O 2.31 -0.57 -5.26"]}, "run_times": ["the ground state of a slab in VASP, in PBEsol and then r²SCAN and then HSE06, with its answer to a field (119 atoms): 3,335 s on 16 vCPUs (AMD EPYC).", "a core hole of a slab in VASP, in PBEsol and then r²SCAN and then HSE06, 4 runs (119 atoms): 1,631 to 2,902 s each on 16 vCPUs (AMD EPYC, Intel Xeon)."]}